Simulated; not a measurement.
{"material": "amorphous Al₇₅Ba₂₅ oxide", "family": "amorphous high-κ oxides", "design": {"base": "Al", "second": "Ba", "second_percent": 25, "third": null, "third_percent": 0, "fourth": null, "fourth_percent": 0, "nitrogen": 0}, "nominal_atomic_percent": {"Al": 31.58, "Ba": 10.53, "O": 57.89}, "method": "One cell of this glass, which learned potentials quenched from the melt and DFT then relaxed. One cell's values scatter about the glass's. Springs kept the hot anions from pairing. So fast a quench leaves more disorder than a real glass has, and the composition may really crystallise or unmix. VASP then calculated the cells in r²SCAN+rVV10 at one k-point, without spin. A cell counts as relaxed if no force is over 0.15 eV/Å. A learned potential proposes how the ions follow a strain or a field, and directions in which it slides are pinned. That can leave one cell's modulus a fifth too high. The moduli are Voigt's averages, an upper bound. Neighbours are counted within 1.32 times the cation's usual distance to its three nearest anions, and their means are over the cations. The mean bond length averages each kind of bond's median. The formation energy is from the elements' crystals and molecules, whose runs had their own cutoff and k-meshes, with no correction. The electrons' responses are plain r²SCAN's. The spectrum is of independent electrons on a finer mesh, with the empty bands raised by HSE06's shift. Tauc's line is fitted where α is 30,000 to 200,000 per cm, and no gap is given where it ends well below the cells' lowest transitions. The index is at 633 nm, from ε∞ in a finite field, with that spectrum's dispersion.", "check_against_measurements": {"summary": "Against measurements on dense films and bulk glasses of oxides and oxynitrides, this method's mean error, and its root-mean-square error in a change, were: density 1% low and 5% (45 cases); Young's modulus 18% low and 21% (29 cases); index 1% high and 3% (34 cases); dielectric constant κ 3% low and 37% (76 cases); Tauc gap 13% low and 23% (31 cases, and 1 with no value). Over amorphous materials of all sorts, they were 1% high and 2% for 50 bond lengths, and 1% high and 13% for 53 coordination numbers. No formation energy or thermal conductivity was compared.", "properties": {"density": {"bar": "met", "least_change_taken_as_resolved": "12%"}, "Young's modulus": {"bar": "missed, with an error in a change of 21% (23% among films), against a bar of 11% and 64% for predicting no change", "least_change_taken_as_resolved": "26%"}, "refractive index": {"bar": "missed, with an error in a change of 4.1% among films, against a bar of 3.5% and 19% for predicting no change", "least_change_taken_as_resolved": "7%"}, "dielectric constant κ": {"bar": "missed, with an error in a change of 37% (45% among films), against a bar of 15% and 90% for predicting no change", "least_change_taken_as_resolved": "57%"}, "Tauc gap": {"bar": "missed, with an error in a change of 23%, against a bar of 9% and 39% for predicting no change", "least_change_taken_as_resolved": "26%"}, "mean bond length": {"bar": "missed, with an error in a change of 2.7% among films, against a bar of 2% and 22% for predicting no change", "least_change_taken_as_resolved": "4%"}, "mean coordination number": {"bar": "missed, with an error in a change of 13% (15% among films), against a bar of 10% and 69% for predicting no change", "least_change_taken_as_resolved": "17%"}}}, "atoms_in_the_cell": {"Al": 32, "Ba": 10, "O": 58}, "density_g_per_cm3": 3.845, "youngs_modulus_gpa": 78.099, "mean_coordination": 4.952, "mean_bond_length_angstrom": 2.165, "formation_energy_ev_per_atom": -3.223, "static_dielectric_constant": 11.081, "refractive_index": 1.706, "tauc_gap_ev": 5.52, "bulk_modulus_gpa": 73.847, "shear_modulus_gpa": 29.499, "electronic_dielectric_constant": 2.856, "hse06_gap_between_levels_at_gamma_ev": 5.06, "failures": [], "structure_from_the_learned_potential": {"cubic_cell_side_angstrom": 11.128, "positions_angstrom": {"Al": [[5.533, 0.588, 8.618], [2.233, 10.209, 2.081], [6.931, 0.272, 0.153], [8.385, 2.016, 9.903], [0.527, 8.057, 9.694], [2.627, 10.781, 9.942], [0.053, 1.776, 4.227], [3.635, 4.843, 1.48], [2.131, 5.288, 10.206], [3.229, 7.821, 8.664], [9.432, 10.304, 9.79], [6.388, 7.308, 8.914], [11.089, 7.135, 6.422], [8.53, 8.064, 4.669], [5.594, 5.198, 6.459], [2.612, 5.961, 7.034], [4.157, 1.373, 1.224], [6.22, 3.574, 2.123], [0.522, 5.983, 1.297], [4.173, 10.476, 3.616], [8.763, 4.315, 0.878], [6.139, 2.765, 4.584], [7.281, 10.963, 4.509], [5.897, 6.149, 3.652], [0.343, 8.337, 3.634], [6.997, 2.034, 6.988], [3.792, 2.885, 7.031], [2.97, 1.501, 4.847], [7.989, 9.804, 7.328], [8.525, 1.642, 2.402], [10.171, 10.655, 3.529], [2.372, 2.383, 9.614]], "Ba": [[4.607, 8.258, 0.774], [8.631, 7.956, 1.03], [9.082, 5.659, 8.748], [5.188, 8.896, 6.181], [5.683, 4.097, 9.862], [1.901, 4.557, 4.27], [10.693, 1.764, 7.469], [1.501, 10.186, 6.726], [8.922, 4.689, 4.485], [0.16, 2.148, 0.593]], "O": [[10.378, 1.181, 2.734], [7.365, 6.788, 10.249], [2.374, 2.03, 6.443], [1.023, 6.651, 10.817], [6.779, 2.123, 2.954], [8.237, 2.518, 8.117], [3.507, 3.27, 8.719], [6.179, 5.787, 7.981], [5.807, 10.266, 3.993], [8.407, 11.098, 3.198], [9.147, 3.342, 2.278], [9.729, 8.841, 3.593], [6.609, 3.737, 6.109], [5.472, 6.469, 5.294], [1.699, 2.085, 3.783], [9.504, 10.209, 8.02], [3.825, 4.704, 6.538], [10.802, 0.247, 5.076], [9.433, 6.95, 5.741], [10.454, 9.036, 10.49], [3.383, 9.109, 2.859], [0.672, 9.931, 2.838], [3.048, 1.578, 11.031], [4.541, 3.203, 1.584], [7.205, 1.421, 5.336], [6.593, 1.342, 9.869], [1.834, 4.767, 1.606], [3.356, 10.917, 5.102], [8.999, 3.6, 10.423], [1.546, 0.858, 9.142], [0.698, 8.278, 5.321], [8.117, 1.438, 0.705], [0.576, 6.892, 2.76], [7.027, 4.546, 0.979], [7.934, 9.571, 5.509], [4.42, 2.518, 4.864], [4.563, 6.002, 2.466], [4.138, 10.808, 9.022], [2.555, 6.167, 8.765], [2.026, 8.996, 9.222], [11.016, 7.447, 8.16], [9.776, 0.915, 9.902], [7.403, 7.167, 3.56], [7.862, 10.038, 10.684], [9.953, 5.61, 0.981], [2.436, 10.064, 0.397], [5.413, 0.164, 0.95], [3.328, 0.527, 2.548], [3.134, 7.67, 6.912], [6.782, 11.099, 7.518], [6.298, 4.413, 3.674], [5.298, 1.999, 7.534], [1.287, 3.747, 10.022], [10.652, 3.138, 5.131], [3.72, 5.402, 10.981], [1.035, 5.716, 6.335], [4.804, 7.949, 9.314], [7.218, 8.335, 7.801]]}}, "structure_relaxed_by_dft": {"cubic_cell_side_angstrom": 11.098, "positions_angstrom": {"Al": [[5.535, 0.581, 8.593], [2.216, 10.167, 2.057], [6.911, 0.286, 0.155], [8.379, 2.027, 9.888], [0.516, 8.025, 9.671], [2.621, 10.683, 9.874], [0.031, 1.778, 4.23], [3.609, 4.806, 1.47], [2.115, 5.247, 10.165], [3.225, 7.78, 8.634], [9.438, 10.301, 9.761], [6.391, 7.294, 8.897], [11.052, 7.108, 6.41], [8.49, 8.04, 4.658], [5.591, 5.19, 6.443], [2.61, 5.928, 7.007], [4.133, 1.371, 1.229], [6.197, 3.58, 2.135], [0.515, 5.976, 1.288], [4.144, 10.421, 3.608], [8.738, 4.343, 0.877], [6.119, 2.755, 4.591], [7.259, 10.927, 4.482], [5.855, 6.145, 3.652], [0.345, 8.312, 3.625], [7.006, 2.013, 6.975], [3.799, 2.859, 6.972], [2.94, 1.486, 4.829], [8.011, 9.78, 7.307], [8.505, 1.651, 2.392], [10.13, 10.621, 3.513], [2.383, 2.356, 9.566]], "Ba": [[4.592, 8.169, 0.776], [8.593, 7.977, 1.031], [9.022, 5.606, 8.667], [5.169, 8.91, 6.212], [5.679, 4.087, 9.84], [1.872, 4.563, 4.239], [10.714, 1.858, 7.488], [1.44, 10.171, 6.723], [8.877, 4.691, 4.465], [0.209, 2.134, 0.615]], "O": [[10.33, 1.189, 2.737], [7.349, 6.769, 10.239], [2.344, 2.019, 6.425], [1.032, 6.632, 10.784], [6.777, 2.136, 2.959], [8.237, 2.534, 8.101], [3.518, 3.246, 8.671], [6.189, 5.772, 7.964], [5.781, 10.216, 3.986], [8.37, 11.052, 3.157], [9.138, 3.354, 2.269], [9.7, 8.803, 3.59], [6.602, 3.724, 6.105], [5.476, 6.484, 5.302], [1.675, 2.088, 3.769], [9.532, 10.185, 7.992], [3.827, 4.687, 6.502], [10.757, 0.243, 5.064], [9.392, 6.928, 5.732], [10.452, 9.038, 10.476], [3.349, 9.058, 2.849], [0.653, 9.9, 2.809], [3.023, 1.64, 11.033], [4.526, 3.19, 1.601], [7.186, 1.404, 5.317], [6.574, 1.36, 9.843], [1.807, 4.731, 1.57], [3.325, 10.874, 5.091], [8.958, 3.627, 10.393], [1.567, 0.82, 9.107], [0.689, 8.254, 5.314], [8.1, 1.457, 0.693], [0.602, 6.856, 2.77], [7.001, 4.568, 1.004], [7.917, 9.55, 5.493], [4.398, 2.494, 4.889], [4.508, 5.971, 2.479], [4.145, 10.752, 8.982], [2.557, 6.13, 8.735], [2.018, 8.953, 9.188], [10.972, 7.405, 8.148], [9.78, 0.938, 9.877], [7.374, 7.148, 3.538], [7.86, 10.042, 10.637], [9.912, 5.646, 0.984], [2.451, 10.03, 0.379], [5.396, 0.174, 0.959], [3.302, 0.511, 2.546], [3.126, 7.638, 6.883], [6.817, 11.084, 7.518], [6.249, 4.409, 3.69], [5.294, 1.967, 7.492], [1.261, 3.716, 9.927], [10.603, 3.145, 5.134], [3.704, 5.376, 10.948], [1.023, 5.683, 6.324], [4.799, 7.917, 9.288], [7.227, 8.32, 7.79]]}}, "run_times": ["melt and quench on the learned potential PET-MAD-S 1.6 (with VASP's single points, to correct its pressure), 6 runs (100 to 102 atoms): 6,919 to 9,547 s each on 4 vCPUs (AMD EPYC).", "r²SCAN+rVV10 relaxation in VASP, 6 runs (100 to 102 atoms): 376 to 1,545 s each on 16 vCPUs (AMD EPYC, Intel Xeon).", "r²SCAN response to a field in VASP, 4 runs (100 to 102 atoms): 933 to 1,976 s each on 16 vCPUs (AMD EPYC).", "r²SCAN+rVV10 force constants in VASP, 4 runs (100 to 102 atoms): 624 to 834 s each on 16 vCPUs (AMD EPYC).", "r²SCAN+rVV10 elastic constants in VASP, 6 runs (100 to 102 atoms): 773 to 2,609 s each on 16 vCPUs (AMD EPYC, Intel Xeon).", "HSE06 levels in VASP, 4 runs (100 to 102 atoms): 161 to 258 s each on 16 vCPUs (AMD EPYC, Intel Xeon).", "r²SCAN optical spectrum in VASP, 4 runs (100 to 102 atoms): 402 to 875 s each on 16 vCPUs (AMD EPYC, Intel Xeon)."]}